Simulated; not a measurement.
{"formula": "SrRhF6", "space_group": "P-1", "property": "phonon spectrum", "method": {"name": "harmonic phonons by finite displacements in r²SCAN", "program": "The DFT code for the forces and phonopy 4.13 for the interpolation, with our own scripts for the force constants and sums", "known_error": "In our tests of r²SCAN on magnetic insulators, mostly with a U, the highest optical frequency at Γ, without any longitudinal shift, was typically 1% from the measured one and at worst 35% (17 crystals), and the entropy, which lacks the spins' part, up to 22% too low (4)."}, "notes": ["The force constants are from frozen waves at 12 distinct wavevectors, on a superlattice that is at least 12 Å across.", "The LO–TO splitting is from Born charges and ε∞ found by perturbation theory with PBEsol+U, on the crystal as relaxed in PBEsol+U, with a U of 3.5 eV on Rh, so the longitudinal modes and the highest frequency are less sure than the rest.", "The optical frequencies at Γ are without the shift of the longitudinal modes.", "The sums over the modes are given whether or not the crystal survives to each temperature, and leave out anharmonicity, thermal expansion and the spins' part.", "An instability between the calculated wavevectors could be missed, as could a weak one to a uniform strain.", "The Debye temperature is that of a Debye spectrum with the same mean frequency, and can lie far from the usual one, which rests on the sound waves.", "The dispersion's lines are in the reciprocal axes of the conventional cell, and run from Γ up to the wave that doubles the primitive cell. A point with * is interpolated, which is least sure for the lowest branches, and can make a real mode imaginary. At ζ = 0 the longitudinal modes have their shift for that direction.", "Wavevectors q are in the reciprocal axes of the conventional cell.", "The remaining notes are on the crystal's structure and ground state.", "r²SCAN can choose the wrong magnetic order, or give one to a crystal that really has none."], "caution": "The crystal's structure or ground state is in some doubt; see the notes after the results.", "values": {"has_imaginary_modes": false, "highest_frequency_cm-1": 664, "optical_frequencies_at_gamma_cm-1": [89, 100, 100, 128, 146, 166, 230, 244, 246, 250, 261, 268, 279, 293, 326, 535, 540, 544, 580, 582, 608], "highest_longitudinal_frequency_at_gamma_cm-1": 652, "frequencies_at_zone_boundary_cm-1": {"q = (1/2, 0, 0)": [60, 70, 87, 98, 98, 132, 133, 148, 157, 224, 228, 235, 266, 266, 281, 286, 290, 341, 518, 533, 544, 590, 601, 664], "q = (0, 0, 1/2)": [65, 68, 83, 92, 114, 125, 128, 147, 158, 221, 228, 233, 255, 275, 279, 287, 307, 328, 515, 529, 572, 588, 597, 649], "q = (0, 1/2, 0)": [67, 71, 81, 93, 97, 122, 128, 143, 167, 228, 236, 250, 250, 257, 276, 285, 307, 333, 513, 527, 577, 582, 592, 658], "q = (0, 1/2, 1/2)": [68, 75, 85, 85, 95, 126, 131, 140, 169, 208, 218, 242, 257, 269, 272, 276, 317, 328, 508, 546, 546, 585, 614, 637], "q = (1/2, 1/2, 0)": [73, 76, 85, 88, 99, 132, 135, 140, 162, 214, 223, 237, 260, 261, 275, 286, 298, 341, 513, 544, 564, 590, 604, 628], "q = (1/2, 0, 1/2)": [73, 76, 86, 98, 104, 122, 133, 142, 163, 212, 225, 235, 257, 262, 274, 286, 312, 331, 514, 544, 571, 592, 594, 632], "q = (1/2, 1/2, 1/2)": [88, 93, 98, 107, 112, 113, 122, 127, 184, 193, 224, 229, 232, 246, 274, 293, 299, 354, 543, 551, 552, 584, 593, 600]}, "dispersion_cm-1": {"(ζ, 0, 0)": {"ζ = 0": [0, 0, 0, 90, 101, 110, 146, 166, 174, 230, 244, 246, 254, 261, 271, 279, 296, 330, 535, 540, 545, 580, 608, 649], "ζ = 1/8*": [15, 27, 40, 88, 105, 109, 143, 160, 172, 234, 238, 248, 252, 262, 272, 281, 295, 331, 533, 536, 546, 585, 605, 652], "ζ = 1/4*": [32, 52, 77, 84, 105, 117, 131, 153, 169, 229, 236, 245, 254, 265, 275, 285, 293, 335, 525, 534, 545, 592, 600, 657], "ζ = 3/8*": [49, 73, 78, 100, 104, 118, 131, 150, 163, 223, 232, 239, 261, 267, 278, 288, 289, 339, 519, 533, 545, 592, 599, 662], "ζ = 1/2": [60, 70, 87, 98, 98, 132, 133, 148, 157, 224, 228, 235, 266, 266, 281, 286, 290, 341, 518, 533, 544, 590, 601, 664]}, "(0, ζ, 0)": {"ζ = 0": [0, 0, 0, 98, 101, 105, 146, 166, 173, 232, 244, 246, 250, 261, 272, 279, 295, 327, 535, 540, 553, 581, 608, 641], "ζ = 1/8*": [18, 27, 36, 96, 101, 106, 140, 165, 171, 232, 244, 246, 253, 258, 271, 278, 298, 328, 529, 536, 561, 581, 605, 644], "ζ = 1/4*": [37, 51, 71, 92, 98, 113, 127, 161, 169, 231, 242, 247, 256, 260, 266, 282, 303, 330, 520, 532, 571, 581, 599, 651], "ζ = 3/8*": [55, 69, 82, 95, 101, 108, 128, 151, 168, 228, 239, 247, 254, 258, 272, 284, 306, 332, 515, 529, 576, 581, 594, 656], "ζ = 1/2": [67, 71, 81, 93, 97, 122, 128, 143, 167, 228, 236, 250, 250, 257, 276, 285, 307, 333, 513, 527, 577, 582, 592, 658]}, "(0, 0, ζ)": {"ζ = 0": [0, 0, 0, 94, 101, 111, 146, 166, 174, 232, 245, 246, 250, 261, 268, 279, 294, 328, 535, 540, 560, 581, 608, 634], "ζ = 1/8*": [18, 27, 37, 93, 104, 110, 144, 162, 173, 232, 241, 247, 250, 260, 273, 279, 296, 328, 530, 538, 565, 582, 605, 637], "ζ = 1/4*": [36, 50, 72, 89, 105, 114, 135, 158, 167, 230, 235, 239, 252, 266, 276, 282, 301, 328, 522, 534, 570, 584, 601, 643], "ζ = 3/8*": [52, 69, 81, 99, 104, 116, 132, 155, 158, 225, 231, 234, 254, 272, 278, 286, 305, 328, 517, 531, 572, 587, 598, 648], "ζ = 1/2": [65, 68, 83, 92, 114, 125, 128, 147, 158, 221, 228, 233, 255, 275, 279, 287, 307, 328, 515, 529, 572, 588, 597, 649]}}, "density_of_states": {"bin_width_cm-1": 40, "percent_of_modes": [1, 7, 15, 13, 2, 10, 15, 8, 4, 0, 0, 0, 3, 6, 9, 5, 2]}, "mean_frequency_cm-1": 284, "mean_frequency_by_element_cm-1": {"Sr": 103, "Rh": 281, "F": 315}, "debye_temperature_of_the_mean_frequency_K": 545, "widest_gap_cm-1": 154, "branch_groups": [{"branches": 17, "range_cm-1": [0, 317], "kinetic_energy_percent": {"F": 71, "Sr": 18, "Rh": 11}}, {"branches": 1, "range_cm-1": [325, 354], "kinetic_energy_percent": {"F": 83, "Rh": 16}}, {"branches": 6, "range_cm-1": [508, 664], "kinetic_energy_percent": {"F": 85, "Rh": 15}}], "zero_point_energy_meV_per_atom": 52.8, "vibrational_free_energy_meV_per_atom": {"50 K": 52, "100 K": 50, "200 K": 37, "298 K": 15, "600 K": -92, "1000 K": -289}, "vibrational_entropy_J_per_K_mol_atoms": {"50 K": 2.4, "100 K": 7.7, "200 K": 17.6, "298 K": 25.3, "600 K": 41.0, "1000 K": 53.3}, "isochoric_heat_capacity_J_per_K_mol_atoms": {"50 K": 4.9, "100 K": 10.9, "200 K": 17.6, "298 K": 20.7, "600 K": 23.7, "1000 K": 24.5}, "isochoric_specific_heat_at_298_K_J_per_g_K": 0.544, "mean_on_site_force_constant_N_per_m": {"Sr": 63, "Rh": 771, "F": 145}, "rms_displacement_along_one_axis_at_298_K_Å": {"Sr": 0.109, "Rh": 0.084, "F": 0.119}, "rms_displacement_along_one_axis_at_0_K_Å": {"Sr": 0.046, "Rh": 0.035, "F": 0.064}, "rms_displacement_by_axis_at_298_K_Å": {"Sr": {"a": 0.104, "b": 0.114, "c": 0.114}, "Rh": {"a": 0.082, "b": 0.085, "c": 0.087}, "F": {"a": 0.116, "b": 0.121, "c": 0.122}}}, "structure": {"cell": {"a": 4.606, "b": 4.765, "c": 4.798, "alpha": 97.97, "beta": 97.88, "gamma": 98.38}, "sites": [["Sr", "1a", 0, 0, 0], ["Rh", "1h", 0.5, 0.5, 0.5], ["F", "2i", 0.1606, 0.5636, 0.2594], ["F", "2i", 0.2593, 0.1648, 0.5657], ["F", "2i", 0.4377, 0.7481, 0.8381]], "relaxed_in": "r²SCAN", "starting_structure": "a calculated one from the Materials Project"}, "ground_state": {"method": "r²SCAN", "program": "dft", "energy_above_hull_meV_per_atom": 0, "magnetic_order": "ferromagnetic", "kind_of_order_is_decided_in_this_method": false}, "notes_on_the_results": {"notes": ["The zone's boundary is listed only where a wave doubles the cell. The softest mode there has 54% of its kinetic energy on F and 46% on Rh.", "The forces are those of its calculated ferromagnetic order at 0 K.", "The remaining notes are on the crystal's structure and ground state.", "The crystal's relaxation began in space group R-3m with 8 atoms in the primitive cell, and didn't keep that symmetry.", "The magnetic order is undecided, since an order that lay near or below parallel spins in rougher runs has no final run on this structure.", "Without a U, the gap in r²SCAN of a compound with moments on an open d shell can be several times too narrow.", "The ground state leaves out spin–orbit coupling, which is strong on Rh, and can change or remove the moments, and with them the order and any gap."]}, "run_times": {"this_property": ["r²SCAN single point, 172 runs (spin-polarised): from 21 s (8 atoms, 576 k-points) to 2.1 min (32 atoms, 144 k-points) on 16 vCPUs (AMD EPYC), summing to 3.0 h.", "PBEsol+U single point (32 atoms, 30 k-points, spin-polarised): 10 s on 16 vCPUs (AMD EPYC).", "PBEsol+U single point, 3 runs (spin-polarised): from 20 s (8 atoms, 420 k-points) to 3.4 min (32 atoms, 112 k-points) on 4 vCPUs (Intel Xeon), summing to 4.8 min.", "PBEsol+U search for the lowest filling of the orbitals (32 atoms, 8 k-points, spin-polarised, light settings): 6.7 min on 4 vCPUs (Intel Xeon Platinum 8259CL).", "PBEsol+U relaxation (32 atoms, 30 k-points, spin-polarised, 8 steps): 55 s on 4 vCPUs (AMD EPYC 9R45).", "PBEsol+U single point with band energies (8 atoms, 420 k-points, bands at 344 k-points, spin-polarised): 26 s on 4 vCPUs (AMD EPYC).", "PBEsol+U single point with band energies, 2 runs (8 atoms, 420 k-points, spin-polarised): 14 s (bands at 15 k-points) and 30 s (bands at 39 k-points) on 16 vCPUs (Intel Xeon).", "PBEsol+U DFPT permittivity and Born charges with their ground state (8 atoms, 250 k-points, spin-polarised): 4.3 min on 4 vCPUs (AMD EPYC 9R45).", "phonopy, phonon spectrum and thermal properties from given force constants (8 atoms): 3 s on 4 vCPUs (AMD EPYC).", "phonopy, phonon density of states from given force constants (8 atoms): 2 s on 4 vCPUs (AMD EPYC).", "phonopy, phonon dispersion from given force constants (8 atoms): 2 s on 4 vCPUs (AMD EPYC).", "Together these used 50 vCPU-hours."]}}